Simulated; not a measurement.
{"formula": "BaTiO3", "space_group": "C2/c", "property": "refractive index and optical absorption", "method": {"name": "r²SCAN by independent particles, moved to HSE06's gap, without excitons, local fields, phonons or spin–orbit coupling", "program": "dft", "known_error": "In our tests on 54 crystals with direct gaps over 1.2 eV, it missed the refractive index measured below the gap by 3% on average, while Abbe numbers were about a quarter too high, and absorption near the edge was often only half the measured."}, "notes": ["The onsets share the error of HSE06's gap. In our tests on 35 oxides of early transition metals to which it gave over 4 eV, HSE06's gap was always wider than the measured one, mostly an edge of absorption, by 1.0 eV on average.", "Coordinates of k are in the reciprocal axes of the conventional cell.", "The remaining notes are on the crystal's structure and ground state.", "The crystal lies 136 meV per atom above another structure of this formula, a measured one (COD 9016624) in space group R3m.", "In a wide-gap oxide of Ti, V, Nb, Ta, Mo or W, the gap in r²SCAN is typically 0 to 15% below the measured edge of absorption, by our tests."], "values": {"refractive_index_at_long_wavelengths": 1.98, "electronic_permittivity": 3.92, "refractive_index_at_589_nm": 2.03, "refractive_index_at_589_nm_by_polarisation": {"along b": 1.98, "at 21° from a": 2.02, "at 20° from c": 2.08}, "birefringence_at_long_wavelengths": 0.088, "birefringence_at_589_nm": 0.097, "abbe_number": 31, "onset_of_direct_absorption_at_1_per_μm_eV": 5.01, "onset_above_band_gap_eV": 0.15, "onset_of_direct_absorption_at_10_per_μm_eV": 5.14, "direct_absorption_at_589_nm_per_μm": 0, "efficiency_of_an_ideal_solar_cell_0.5_μm_thick_by_direct_absorption_percent": 0.0}, "measured": ["Measured on BaTiO3 (P4mm): electronic permittivity 5.4.", "Measured on BaTiO3 (P4mm): electronic permittivity 5.8 (from n squared).", "Measured on BaTiO3 (phase not stated): refractive index 2.4 (single crystal, at 589 nm, described as isotropic).", "Measured on BaTiO3 (P4mm): refractive index 2.4 (single crystal, at 633 nm, in the basal plane).", "Measured on BaTiO3 (P4mm): refractive index 2.365 (at 546 nm).", "Measured on BaTiO3 (P4mm): size of the birefringence 0.07 (single crystal).", "Measured on BaTiO3 (tetragonal, P4mm): size of the birefringence 0.073 (single crystal, 293 K, average of four crystals, optically negative)."], "structure": {"cell": {"a": 10.961, "b": 11.136, "c": 5.172, "beta": 91}, "sites": [["Ba", "8f", 0.2194, 0.115, 0.3095], ["Ti", "4e", 0, 0.4298, 0.25], ["Ti", "4e", 0, 0.7903, 0.25], ["O", "8f", 0.0644, 0.2905, 0.4689], ["O", "8f", 0.1084, 0.4695, 0.9721], ["O", "8f", 0.1294, 0.117, 0.8328]], "relaxed_in": "r²SCAN", "starting_structure": "a calculated one from the Alexandria database"}, "ground_state": {"method": "r²SCAN", "program": "dft", "energy_above_hull_meV_per_atom": 136, "magnetic_order": "none"}, "notes_on_the_results": {"notes": ["Every transition is moved up by 1.22 eV, which makes the least direct gap 4.98 eV, as in HSE06. The band gap in HSE06 is 4.86 eV, and without phonons nothing is absorbed between the two.", "The transition across r²SCAN's least direct gap, at a point near k = (0, 0.69, 0), is weak: its Kane energy 2|p|²/m is 0.03 eV, as a mean over polarisations. The first transition at that point whose mean Kane energy is 1 eV or more lies 2.12 eV higher.", "Some polarisation reaches 1 per μm at 4.99 eV, and at 5.16 eV all of them do, a spread of 0.18 eV. The first polarisation lies at 34° from c and the last along b, 90° apart.", "Up to 12 eV, the mean ε₂, smoothed by 0.1 eV, has peaks of 4.1 at 6.4 eV and 6.0 at 8.7 eV."]}, "run_times": {"this_property": ["HSE06 single point with band energies (20 atoms, 16 k-points, bands at 2 k-points): 18 s on 16 vCPUs (AMD EPYC).", "r²SCAN single point with independent-particle optics (20 atoms, 54 k-points, 186 bands, k·p interpolation between the k-points): 2.7 min on 4 vCPUs (Intel Xeon).", "r²SCAN single point with independent-particle optics (20 atoms, 54 k-points, 1 k-point for the optics, 77 empty bands): 51 s on 4 vCPUs (Intel Xeon).", "Together these used 19 vCPU-minutes."]}}